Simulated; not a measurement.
{"case": "C in place of N at the interface of In₀.₂₅Ga₀.₇₅N on GaN(0001)", "method": "The results below are calculated by density functional theory, and not measured. Each follows the name of its functional. The learned potential PET-MAD relaxed 95 starting structures. From its lowest and displacements of the best, r²SCAN in our DFT code (PAW, 500 eV, Gaussian smearing of 0.1 eV) relaxed 21 to 0.02 eV/Å on a shifted 4×4 k-mesh, and gave the listed sites' values on 10×10. The cell keeps the clean superlattice's size. HSE06, also in our DFT code, ran on the whole cell at r²SCAN's structures. Its value is its difference from r²SCAN on 4×4, added to r²SCAN's. Taking that on 3×3 instead moves the energies and shifts that are given by up to 0.02 eV. For 2 of HSE06's sites our DFT code warned that a state with a gap or unpaired electrons might lie lower, which wasn't pursued. Band edges are the bulk crystal's in the same functional, placed in the cell by the potential at its atoms. A site has spin only where a moment is given, but HSE06 also allows it on the others that have no wide gap. Nothing has spin–orbit coupling.", "check_against_measurements": "Eight partition energies, of B, P and As between Si or Ge and SiGe and of Be and Zn at junctions on GaAs and InP, were compared with values worked out from measured concentrations, after scaling to the measured alloy where that differed. r²SCAN had the preferred side right in all eight and missed them by 0.05 eV (root mean square), and HSE06 by 0.07 eV, against 0.12 eV for guessing no preference. Arsenic was tested only against Ge, and the values on Si are means over two ordered alloys, of which that with 25% Ge gave P no preference. No measurement tested the segregation energies to the interface itself, the shifts, the offsets, any interstitial, any other dopant or host, or any other sort of junction.", "numerical_checks": "In 13 cases at such junctions, r²SCAN single points in VASP came within 0.02 eV of our DFT code's for one segregation energy each and any shift, and a finer k-mesh moved those by up to 0.02 eV. A longer search found no lower site for that energy. In eight more, with Li, Na, Cu, Br, Tl, Pb, Sc and Cd, r²SCAN in VASP came within 0.03 eV.", "limits": "This is one ordered interface at 0 K, with one dopant atom in each cell. It has no steps, dislocations, vacancies, clusters or second phases, which can dominate a real sample, and nothing tests whether so much of the dopant would dissolve.", "interface": "Calculated figures here are r²SCAN's, unless another method is named. The cell is a coherent (0001) superlattice of 23 Å of GaN and 24 Å of In₀.₂₅Ga₀.₇₅N, in the wurtzite structure, at r²SCAN's lattice constant of GaN (a = 3.183 Å). The In₀.₂₅Ga₀.₇₅N is compressed by 2.8% in the plane. The In₀.₂₅Ga₀.₇₅N is an ordered stand-in for the random alloy, in which every N has one In and three Ga neighbours. The two interfaces have opposite polarisation charges, and the doped one, in the cell's middle, has the In₀.₂₅Ga₀.₇₅N on the Ga-polar face. In the clean cell no carriers screen those charges, so an electron's energy changes by +0.24 eV/nm upwards through the GaN and by −0.24 through the In₀.₂₅Ga₀.₇₅N. These fields depend on the layers' thicknesses, and a dopant's carriers can screen them. The atoms and the period were relaxed in r²SCAN from the ideal lattice's sites. No intermixed or stepped interface was tried, and there are no dislocations.", "definitions": "The segregation energy is that of the cell with C on the lowest site found at the interface, less that with it on the lowest found in one side's interior, both in place of N. It is negative where the dopant prefers the interface, which reaches from about 4.4 Å under the boundary to 2.7 Å over it. The boundary is the height at which GaN, below, meets In₀.₂₅Ga₀.₇₅N. The energies in sites count from that lowest site at the interface. Every cell is neutral and has one dopant, so in an interior too the dopants form a sheet. Its carriers can pass to the other side, 1 to 2 nm away, so that reference isn't a bulk crystal's at a set Fermi level. The shift is the rise that the dopant gives to the bands of In₀.₂₅Ga₀.₇₅N against those of GaN, from the electrostatic potential at each side's deep atoms, followed along its slope to the boundary. Only one of the cell's two interfaces is doped. An offset is the edge of In₀.₂₅Ga₀.₇₅N less that of GaN. It wasn't tried in place of Ga or In or as an interstitial, where it may lie lower.", "warnings": ["There is no value at a lower density, so how far the results are from a lone dopant's is untested.", "Some of these results are doubtful; see the notes after them."], "dopant_density_in_1e14_per_cm2": 2.85, "segregation_energy_eV": {"from the interior of GaN": {"r2SCAN": -0.2, "HSE06": -0.17}, "from the interior of In₀.₂₅Ga₀.₇₅N": {"r2SCAN": 0.0, "HSE06": -0.03}}, "band_offset_shift_eV": {"r2SCAN": null, "HSE06": null}, "lowest_site_at_the_interface": {"relaxed_in": "r2SCAN", "place": "the first atomic layer of In₀.₂₅Ga₀.₇₅N", "sort": "in place of N", "height_over_the_boundary_A": 1.0, "neighbours": "4 Ga at 1.97 to 1.98 Å", "replaces_atom": 75}, "partition_energy_eV": {"inside In₀.₂₅Ga₀.₇₅N less inside GaN": {"r2SCAN": -0.21, "HSE06": -0.15}}, "band_offsets_eV": {"r2SCAN": {"clean": {"valence": 0.21, "conduction": -0.57}}, "HSE06": {"clean": {"valence": 0.21, "conduction": -0.6}}}, "sites": [{"relaxed_in": "r2SCAN", "place": "the interior of GaN", "sort": "in place of N", "height_over_the_boundary_A": -12.0, "neighbours": "4 Ga at 1.95 to 1.98 Å", "replaces_atom": 33, "moment_muB": {"r2SCAN": 0.6}, "counts_as_the_interface": false, "energy_eV": {"r2SCAN": 0.2, "HSE06": 0.17}}, {"relaxed_in": "r2SCAN", "place": "the sixth atomic layer of GaN", "sort": "in place of N", "height_over_the_boundary_A": -6.8, "neighbours": "4 Ga at 1.95 to 1.98 Å", "replaces_atom": 51, "moment_muB": {"r2SCAN": 0.6}, "counts_as_the_interface": false, "energy_eV": {"r2SCAN": 0.2}}, {"relaxed_in": "r2SCAN", "place": "the fourth atomic layer of GaN", "sort": "in place of N", "height_over_the_boundary_A": -4.2, "neighbours": "4 Ga at 1.95 to 1.98 Å", "replaces_atom": 57, "moment_muB": {"r2SCAN": 0.6}, "counts_as_the_interface": true, "energy_eV": {"r2SCAN": 0.2}, "band_offset_shift_eV": {"r2SCAN": -0.27}}, {"relaxed_in": "r2SCAN", "place": "the second atomic layer of GaN", "sort": "in place of N", "height_over_the_boundary_A": -1.6, "neighbours": "4 Ga at 1.96 to 1.98 Å", "replaces_atom": 67, "moment_muB": {"r2SCAN": 0.5}, "counts_as_the_interface": true, "energy_eV": {"r2SCAN": 0.13}, "band_offset_shift_eV": {"r2SCAN": -0.29}}, {"relaxed_in": "r2SCAN", "place": "the first atomic layer of In₀.₂₅Ga₀.₇₅N", "sort": "in place of N", "height_over_the_boundary_A": 0.9, "neighbours": "3 Ga at 1.94 Å and 1 In at 2.12 Å", "replaces_atom": 73, "moment_muB": {"r2SCAN": 0.8}, "counts_as_the_interface": true, "energy_eV": {"r2SCAN": 0.12, "HSE06": 0.04}, "band_offset_shift_eV": {"r2SCAN": -0.16, "HSE06": -0.2}}, {"relaxed_in": "r2SCAN", "place": "the first atomic layer of In₀.₂₅Ga₀.₇₅N", "sort": "in place of N", "height_over_the_boundary_A": 1.0, "neighbours": "4 Ga at 1.97 to 1.98 Å", "replaces_atom": 75, "counts_as_the_interface": true, "energy_eV": {"r2SCAN": 0.0, "HSE06": 0.0}, "band_offset_shift_eV": {"r2SCAN": null, "HSE06": null}}, {"relaxed_in": "r2SCAN", "place": "the interior of In₀.₂₅Ga₀.₇₅N", "sort": "in place of N", "height_over_the_boundary_A": 11.7, "neighbours": "3 Ga at 1.94 to 1.95 Å and 1 In at 2.13 Å", "replaces_atom": 105, "moment_muB": {"r2SCAN": 0.8}, "counts_as_the_interface": false, "energy_eV": {"r2SCAN": 0.01}}, {"relaxed_in": "r2SCAN", "place": "the interior of In₀.₂₅Ga₀.₇₅N", "sort": "in place of N", "height_over_the_boundary_A": 11.9, "neighbours": "3 Ga at 1.96 Å and 1 In at 2.13 Å", "replaces_atom": 107, "counts_as_the_interface": false, "energy_eV": {"r2SCAN": 0.0, "HSE06": 0.03}}], "change_in_an_electrons_potential_energy": {"about": "In r²SCAN, with the dopant on that lowest site: the median over the other atoms in slices of 4 Å, against the deep atoms of GaN.", "height_over_the_boundary_A": [-22, -18, -14, -10, -6, -2, 2, 6, 10, 14, 18, 22], "eV": [-0.04, -0.03, -0.01, 0.0, 0.03, 0.04, -0.15, -0.12, -0.11, -0.09, -0.07, -0.05]}, "why_null": ["For r²SCAN's shift, HSE06's shift and a shift in sites: the doped cell has a partly filled band or bent bands, so that the shift depends on where it's read."], "structures": {"about": "Cartesian positions in Å, both relaxed in r²SCAN. The doped one has the lowest site at the interface, and began from PET-MAD's relaxed structure. Atoms count from 1.", "cell": [[6.3656, 0.0, 0.0], [-3.1828, 5.5127, 0.0], [0.0, 0.0, 47.6252]], "boundary_z": 23.07, "clean": ["N 0.000 1.827 0.677", "N -1.602 4.600 0.676", "N 3.183 1.838 0.812", "N 1.601 4.600 0.677", "Ga 1.579 0.912 1.369", "Ga 4.786 0.912 1.369", "Ga 0.000 3.675 1.312", "Ga 3.182 3.690 1.369", "N 1.584 0.915 3.312", "N 4.781 0.915 3.312", "N 0.000 3.676 3.276", "N 3.182 3.684 3.312", "Ga 0.000 1.843 3.950", "Ga -1.588 4.592 3.950", "Ga 3.183 1.838 3.939", "Ga 1.587 4.592 3.950", "N 0.000 1.841 5.897", "N -1.589 4.593 5.897", "N 3.182 1.838 5.890", "N 1.588 4.593 5.897", "Ga 1.592 0.920 6.538", "Ga 4.773 0.920 6.538", "Ga -0.001 3.676 6.546", "Ga 3.182 3.675 6.538", "N 1.591 0.919 8.487", "N 4.774 0.919 8.487", "N -0.001 3.676 8.492", "N 3.182 3.676 8.487", "Ga 0.000 1.838 9.133", "Ga -1.593 4.595 9.133", "Ga 3.182 1.838 9.132", "Ga 1.591 4.595 9.133", "N -0.001 1.838 11.081", "N -1.592 4.595 11.081", "N 3.182 1.838 11.080", "N 1.591 4.595 11.081", "Ga 1.591 0.919 11.726", "Ga 4.773 0.919 11.726", "Ga -0.001 3.676 11.726", "Ga 3.182 3.675 11.726", "N 1.591 0.919 13.674", "N 4.773 0.919 13.674", "N -0.001 3.676 13.675", "N 3.182 3.675 13.674", "Ga -0.001 1.837 14.319", "Ga -1.593 4.595 14.319", "Ga 3.182 1.838 14.320", "Ga 1.591 4.595 14.319", "N -0.002 1.837 16.267", "N -1.594 4.595 16.267", "N 3.181 1.838 16.268", "N 1.591 4.595 16.267", "Ga 1.590 0.919 16.914", "Ga 4.772 0.919 16.914", "Ga -0.002 3.676 16.907", "Ga 3.181 3.675 16.914", "N 1.590 0.919 18.863", "N 4.772 0.919 18.864", "N -0.002 3.675 18.853", "N 3.181 3.675 18.863", "Ga -0.002 1.843 19.503", "Ga -1.589 4.592 19.503", "Ga 3.181 1.838 19.513", "Ga 1.585 4.592 19.504", "N -0.002 1.847 21.450", "N -1.586 4.589 21.450", "N 3.181 1.838 21.468", "N 1.581 4.589 21.450", "Ga 1.579 0.913 22.090", "Ga 4.782 0.913 22.090", "Ga -0.002 3.675 22.125", "Ga 3.181 3.687 22.090", "N 1.507 0.871 24.020", "N 4.854 0.871 24.020", "N -0.002 3.675 24.101", "N 3.180 3.769 24.020", "Ga -0.002 1.816 24.722", "Ga -1.612 4.604 24.722", "In 3.181 1.837 24.815", "Ga 1.608 4.604 24.722", "N -0.002 1.739 26.676", "N -1.678 4.642 26.676", "N 3.181 1.837 26.949", "N 1.674 4.642 26.676", "Ga 1.552 0.896 27.436", "Ga 4.810 0.896 27.436", "In -0.002 3.674 27.480", "Ga 3.181 3.719 27.436", "N 1.494 0.863 29.384", "N 4.869 0.863 29.384", "N -0.001 3.674 29.625", "N 3.182 3.785 29.384", "Ga -0.001 1.798 30.142", "Ga -1.627 4.613 30.142", "In 3.182 1.837 30.155", "Ga 1.625 4.613 30.143", "N -0.001 1.730 32.087", "N -1.685 4.647 32.087", "N 3.182 1.837 32.310", "N 1.684 4.647 32.087", "Ga 1.559 0.900 32.838", "Ga 4.805 0.900 32.838", "In -0.001 3.675 32.864", "Ga 3.182 3.711 32.838", "N 1.499 0.866 34.784", "N 4.866 0.866 34.784", "N 0.000 3.675 35.015", "N 3.182 3.782 34.784", "Ga 0.000 1.800 35.537", "Ga -1.625 4.613 35.536", "In 3.183 1.838 35.562", "Ga 1.624 4.613 35.536", "N 0.000 1.731 37.482", "N -1.685 4.648 37.482", "N 3.183 1.838 37.712", "N 1.684 4.648 37.482", "Ga 1.559 0.901 38.235", "Ga 4.806 0.901 38.235", "In 0.000 3.676 38.259", "Ga 3.182 3.713 38.235", "N 1.500 0.867 40.180", "N 4.865 0.867 40.180", "N 0.000 3.676 40.410", "N 3.183 3.781 40.180", "Ga 0.000 1.800 40.930", "Ga -1.625 4.614 40.930", "In 3.183 1.839 40.966", "Ga 1.625 4.614 40.930", "N 0.000 1.730 42.874", "N -1.685 4.649 42.874", "N 3.183 1.838 43.121", "N 1.685 4.649 42.874", "Ga 1.553 0.898 43.634", "Ga 4.812 0.898 43.634", "In 0.000 3.676 43.645", "Ga 3.183 3.720 43.634", "N 1.487 0.859 45.581", "N 4.878 0.859 45.581", "N 0.000 3.676 45.788", "N 3.183 3.797 45.581", "Ga 0.000 1.813 46.339", "Ga -1.613 4.607 46.339", "In 3.183 1.838 46.310", "Ga 1.613 4.607 46.339"], "doped": ["N 0.012 1.832 0.687", "N -1.590 4.606 0.687", "N 3.195 1.843 0.822", "N 1.613 4.606 0.687", "Ga 1.591 0.918 1.379", "Ga 4.798 0.918 1.379", "Ga 0.012 3.681 1.321", "Ga 3.195 3.695 1.379", "N 1.596 0.921 3.320", "N 4.793 0.921 3.320", "N 0.012 3.681 3.284", "N 3.195 3.689 3.320", "Ga 0.012 1.848 3.958", "Ga -1.575 4.597 3.958", "Ga 3.195 1.843 3.946", "Ga 1.599 4.597 3.958", "N 0.012 1.846 5.902", "N -1.577 4.598 5.902", "N 3.195 1.843 5.896", "N 1.601 4.598 5.902", "Ga 1.604 0.925 6.543", "Ga 4.785 0.925 6.543", "Ga 0.012 3.681 6.551", "Ga 3.195 3.680 6.543", "N 1.603 0.925 8.490", "N 4.786 0.925 8.490", "N 0.012 3.681 8.494", "N 3.195 3.681 8.490", "Ga 0.012 1.843 9.135", "Ga -1.580 4.600 9.135", "Ga 3.195 1.843 9.134", "Ga 1.604 4.600 9.135", "N 0.012 1.844 11.081", "N -1.580 4.600 11.081", "N 3.195 1.844 11.080", "N 1.603 4.600 11.081", "Ga 1.603 0.925 11.725", "Ga 4.786 0.925 11.724", "Ga 0.012 3.681 11.725", "Ga 3.195 3.681 11.724", "N 1.603 0.925 13.670", "N 4.786 0.925 13.670", "N 0.012 3.681 13.671", "N 3.195 3.682 13.670", "Ga 0.012 1.843 14.314", "Ga -1.580 4.601 14.314", "Ga 3.195 1.844 14.313", "Ga 1.604 4.601 14.315", "N 0.012 1.843 16.260", "N -1.581 4.601 16.260", "N 3.194 1.844 16.258", "N 1.604 4.601 16.260", "Ga 1.605 0.926 16.905", "Ga 4.784 0.926 16.905", "Ga 0.012 3.682 16.900", "Ga 3.195 3.679 16.905", "N 1.607 0.927 18.851", "N 4.782 0.927 18.851", "N 0.012 3.681 18.843", "N 3.194 3.677 18.851", "Ga 0.012 1.846 19.488", "Ga -1.578 4.599 19.488", "Ga 3.194 1.844 19.510", "Ga 1.601 4.599 19.488", "N 0.011 1.844 21.426", "N -1.580 4.600 21.426", "N 3.194 1.844 21.476", "N 1.602 4.600 21.426", "Ga 1.585 0.915 22.084", "Ga 4.802 0.915 22.084", "Ga 0.011 3.681 22.122", "Ga 3.194 3.701 22.084", "N 1.515 0.873 24.029", "N 4.874 0.874 24.030", "C 0.013 3.680 24.095", "N 3.195 3.783 24.029", "Ga 0.011 1.822 24.762", "Ga -1.599 4.611 24.763", "In 3.194 1.844 24.817", "Ga 1.621 4.611 24.762", "N 0.012 1.730 26.717", "N -1.677 4.656 26.717", "N 3.195 1.843 26.959", "N 1.702 4.656 26.717", "Ga 1.570 0.905 27.475", "Ga 4.819 0.905 27.476", "In 0.012 3.681 27.488", "Ga 3.195 3.719 27.475", "N 1.510 0.871 29.418", "N 4.879 0.871 29.418", "N 0.012 3.681 29.641", "N 3.194 3.788 29.418", "Ga 0.012 1.807 30.168", "Ga -1.611 4.618 30.168", "In 3.194 1.844 30.195", "Ga 1.635 4.618 30.168", "N 0.012 1.737 32.111", "N -1.672 4.653 32.111", "N 3.195 1.844 32.343", "N 1.695 4.653 32.111", "Ga 1.570 0.906 32.863", "Ga 4.819 0.906 32.863", "In 0.012 3.681 32.890", "Ga 3.194 3.719 32.863", "N 1.510 0.871 34.806", "N 4.879 0.871 34.806", "N 0.012 3.681 35.038", "N 3.195 3.789 34.806", "Ga 0.012 1.806 35.559", "Ga -1.612 4.619 35.559", "In 3.195 1.844 35.582", "Ga 1.636 4.619 35.559", "N 0.012 1.736 37.502", "N -1.673 4.654 37.502", "N 3.195 1.844 37.730", "N 1.697 4.654 37.502", "Ga 1.572 0.907 38.254", "Ga 4.818 0.907 38.254", "In 0.012 3.681 38.278", "Ga 3.195 3.718 38.254", "N 1.512 0.872 40.197", "N 4.877 0.872 40.197", "N 0.012 3.681 40.427", "N 3.195 3.786 40.197", "Ga 0.012 1.805 40.947", "Ga -1.613 4.619 40.947", "In 3.195 1.843 40.983", "Ga 1.637 4.619 40.947", "N 0.012 1.735 42.889", "N -1.674 4.654 42.889", "N 3.195 1.843 43.136", "N 1.697 4.654 42.889", "Ga 1.565 0.903 43.648", "Ga 4.824 0.903 43.648", "In 0.012 3.681 43.659", "Ga 3.195 3.725 43.648", "N 1.499 0.864 45.594", "N 4.891 0.864 45.594", "N 0.012 3.681 45.800", "N 3.195 3.802 45.594", "Ga 0.012 1.818 46.351", "Ga -1.601 4.612 46.351", "In 3.195 1.843 46.322", "Ga 1.625 4.612 46.351"]}, "notes_on_the_results": {"warnings": ["The clean cell has a built-in field, so its band edges are followed to the boundary, and in r²SCAN its offsets change by 0.05 eV for each Å by which that is placed differently.", "The cell's built-in field acts on any carriers that the dopant frees, so its values depend on the layers' thickness."]}, "run_times": ["r²SCAN relaxation in our DFT code, 30 runs (144 atoms): 91 to 524 s each on 16 vCPUs (AMD EPYC).", "search of the dopant's sites with the learned potential PET-MAD (144 atoms): 124 s on 16 vCPUs (Intel Xeon).", "r²SCAN single point in our DFT code, 19 runs (144 atoms): 65 to 634 s each on 16 vCPUs (AMD EPYC).", "run in our DFT code that needed a larger machine, 8 runs (144 atoms): 485 to 1,726 s each on 60 vCPUs (AMD EPYC, Intel Xeon).", "r²SCAN single point in our DFT code, 8 runs (144 atoms): 394 to 1,654 s each on 60 vCPUs (AMD EPYC, Intel Xeon).", "r²SCAN single point in our DFT code, 2 runs (144 atoms): 279 to 297 s each on 32 vCPUs (AMD EPYC).", "HSE06 single point in our DFT code, 5 runs (144 atoms): 105 to 587 s each on 32 vCPUs (AMD EPYC).", "HSE06 single point in our DFT code, 5 runs (144 atoms): 315 to 1,151 s each on 60 vCPUs (AMD EPYC, Intel Xeon).", "run in our DFT code that needed a larger machine (144 atoms): 660 s on 32 vCPUs (AMD EPYC).", "r²SCAN band edges of a bulk crystal in our DFT code, 4 runs (4 to 16 atoms): 6 to 20 s each on 16 vCPUs (AMD EPYC).", "HSE06 band edges of a bulk crystal in our DFT code, 2 runs (4 to 16 atoms): 10 to 43 s each on 16 vCPUs (AMD EPYC)."]}